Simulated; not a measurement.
{"formula": "C14H42CdN4O16", "space_group": "C2", "property": "band gap under pressure", "method": {"name": "r²SCAN+rVV10, from cells of slightly less and more volume with the shape and atoms relaxed, at 0 K", "program": "dft", "known_error": "In our tests of r²SCAN on nine mostly stiff crystals without moments, the gap's dE/d ln V was on average 1.0 eV from the measured one and its dE/dP 7 meV per GPa, though a soft crystal's error per GPa can be many times that."}, "notes": ["Its molecules, chains or layers are only weakly bound to one another, so the modulus, and any slope per GPa, is rough.", "The remaining notes are on the crystal's structure and ground state.", "The gap in r²SCAN+rVV10 is typically 20 to 30% too narrow, by our tests."], "values": {"gap_slope_with_pressure_meV_per_GPa": 71.4, "gap_slope_with_log_volume_eV": -1.31, "least_direct_gap_slope_with_log_volume_eV": -1.15, "hydrostatic_bulk_modulus_GPa": 18.3}, "structure": {"cell": {"a": 14.964, "b": 10.366, "c": 7.905, "beta": 97.14}, "sites": [["N", "4c", 0.0062, 0.0058, 0.2784], ["N", "4c", 0.2186, 0.1218, 0.7885], ["H", "4c", 0.0048, 0.2443, 0.1366], ["H", "4c", 0.0078, 0.93, 0.6471], ["H", "4c", 0.0459, 0.2564, 0.3551], ["H", "4c", 0.0622, 0.319, 0.7208], ["H", "4c", 0.0651, 0.6496, 0.8102], ["H", "4c", 0.0707, 0.0342, 0.3142], ["H", "4c", 0.0804, 0.1105, 0.5781], ["H", "4c", 0.0625, 0.5353, 0.3059], ["H", "4c", 0.0963, 0.5374, 0.6965], ["H", "4c", 0.0792, 0.5011, 0.046], ["H", "4c", 0.0858, 0.7352, 0.5846], ["H", "4c", 0.1207, 0.802, 0.4294], ["H", "4c", 0.1541, 0.2889, 0.1315], ["H", "4c", 0.1777, 0.4365, 0.5112], ["H", "4c", 0.2039, 0.3684, 0.9673], ["H", "4c", 0.2225, 0.1438, 0.6627], ["H", "4c", 0.2194, 0.603, 0.966], ["H", "4c", 0.2621, 0.2361, 0.4169], ["H", "4c", 0.2404, 0.3857, 0.6761], ["H", "4c", 0.2422, 0.0924, 0.3963], ["H", "4c", 0.2578, 0.3705, 0.1795], ["Cd", "2a", 0, 0.9348, 0], ["C", "4c", 0.0147, 0.2411, 0.7348], ["C", "4c", 0.0574, 0.1112, 0.704], ["C", "4c", 0.1391, 0.0935, 0.8377], ["C", "4c", 0.1427, 0.4963, 0.1321], ["C", "4c", 0.1453, 0.7383, 0.096], ["C", "4c", 0.1924, 0.3731, 0.1008], ["C", "4c", 0.1999, 0.6151, 0.0938], ["O", "4c", 0.047, 0.5974, 0.7064], ["O", "4c", 0.0891, 0.7575, 0.9648], ["O", "4c", 0.1147, 0.8139, 0.55], ["O", "4c", 0.1235, 0.5003, 0.304], ["O", "4c", 0.1297, 0.0604, 0.9856], ["O", "4c", 0.1554, 0.8119, 0.2225], ["O", "4c", 0.195, 0.4495, 0.6334], ["O", "4c", 0.2155, 0.1729, 0.4318]], "relaxed_in": "r²SCAN+rVV10", "starting_structure": "a measured one from the Crystallography Open Database"}, "ground_state": {"method": "r²SCAN+rVV10", "program": "dft", "energy_above_hull_meV_per_atom": 79, "band_gap_eV": 5.05, "magnetic_order": "none"}, "notes_on_the_results": {"notes": ["With 2% less and more volume (steps of 0.02 in ln V), and the shape and atoms relaxed, the pressure changes by +0.40 and −0.33 GPa, which is a bulk modulus of 18.3 GPa. Each 1% of volume changes a by 0.26%, b by 0.32% and c by 0.34%, and the angles too.", "The r²SCAN+rVV10 gap changes by +25 meV when squeezed and by −27 meV when stretched, so dE/d ln V is −1.31 eV and dE/dP is 71.4 meV per GPa.", "The least direct gap changes by +20 meV when squeezed and by −26 meV when stretched, so its dE/d ln V is −1.15 eV and its dE/dP is 62.8 meV per GPa.", "The remaining notes are on the crystal's structure and ground state.", "Its volume ends 5% smaller than in the measured structure from which it began. The calculation leaves out thermal and zero-point expansion."]}, "run_times": {"this_property": ["r²SCAN+rVV10 relaxation in a fixed cell, 9 runs (77 atoms, 64 k-points): from 61 s (6 steps) to 4.6 min (9 steps) on 16 vCPUs, summing to 21 min.", "r²SCAN+rVV10 single point with band energies, 3 runs (77 atoms, 18 k-points, bands at 37 k-points): 47 to 69 s each on 16 vCPUs (Intel Xeon), summing to 2.9 min.", "Together these used 6.4 vCPU-hours."]}}